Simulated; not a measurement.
{"formula": "Ba3CuRu2O9", "space_group": "C2/m", "property": "orbital make-up of the electronic states", "method": {"name": "r²SCAN+U (U = 3 eV on Cu), with Löwdin's projections of the states", "program": "our DFT code", "known_error": "In our tests on eleven compounds of Cr to Ni, VASP's U, which acts on other orbitals than our DFT code's, gave the d states 1 to 9 points more of the valence edge, in one made the lowest empty state another band's, and moved the d states' centre up by up to 0.4 eV and the anion's p down by up to 0.6 in the five where those were compared, while another choice of orbitals often changes a share by 10 to 60% of itself."}, "notes": ["Our DFT code projects the states on free atoms' orbitals, made orthogonal by Löwdin's method, and our own script averages over energy, so counts and shares are approximate.", "A shell's centre is the mean energy of the middle 80% of its filled states, over all its element's atoms, and its marks are the means around their 10% and 90% points. Its count includes its share of the bonds, so a formally empty shell has one too.", "What a shell has below the lowest energy that is counted, as in the 2s bands of N, O and F, is left out, so its count can be short.", "Energies are from the valence-band top, and states are counted down to −12 eV, or −17 for Ba 5p. A shell may have gaps between its marks, so its centre is a mean and needn't be a level. Weight in a distant band can pull a mark far out, and the centre too.", "The U lowers the filled states of the shell that it acts on and raises the empty ones, so these figures depend on its size.", "The shares of the highest filled and the lowest empty state are means over any states that are degenerate with them. Those within 0.3 eV can differ, since a flatter band nearby can outweigh that state.", "The rest of the states lies in shells that aren't named, such as most elements' outer s, or in no orbital, as between the atoms. Most metals' empty p shells aren't projected on, so their neighbours' counts and shares take in part of that weight.", "The empty d shell of Ba is projected on for the shares, and not for the counts.", "The d shell of Ba is wide enough to take in part of the neighbours' states, so its weight in the filled states can be too high.", "These states are calculated without spin–orbit coupling, which would split Ba 5p.", "The remaining notes are on the crystal's structure and ground state.", "r²SCAN+U can choose the wrong magnetic order, or give one to a crystal that really has none.", "Where Cu is beyond divalent, the gap and the moments can be false: r²SCAN with a U gave both to LaCuO₃, whose films are paramagnetic metals (Wang et al., arXiv:2504.07369, 2025).", "With a U, an order of the d orbitals can distort a crystal far more than it really does."], "caution": "The crystal's structure or ground state is in some doubt; see the notes after the results.", "values": {"filled_shells": {"Ba 5p": {"electrons_per_atom": 5.9, "centre_eV": -10.87, "lower_mark_eV": -11.2, "upper_mark_eV": -9.2}, "Cu 3d": {"electrons_per_atom": 9.1, "centre_eV": -4.41, "lower_mark_eV": -6.1, "upper_mark_eV": -2.1}, "Ru 4d": {"electrons_per_atom": 5.6, "centre_eV": -4.26, "lower_mark_eV": -6.5, "upper_mark_eV": -0.4}, "O 2p": {"electrons_per_atom": 5.1, "centre_eV": -2.85, "lower_mark_eV": -5.9, "upper_mark_eV": -0.9}}, "shares_within_0.3_eV_of_the_valence_band_top_percent": {"O 2p": 58, "Ru 4d": 36, "Ba 5d": 3, "the rest": 2}, "shares_within_0.3_eV_of_the_conduction_band_bottom_percent": {"Cu 3d": 60, "O 2p": 18, "Ru 4d": 15, "the rest": 7}, "shares_of_the_highest_filled_state_percent": {"O 2p": 60, "Ru 4d": 36, "Ba 5d": 2, "the rest": 2}, "shares_of_the_lowest_empty_state_percent": {"Cu 3d": 60, "Ru 4d": 18, "O 2p": 14, "the rest": 8}}, "structure": {"cell": {"a": 10.049, "b": 5.594, "c": 7, "beta": 93.11}, "sites": [["Ba", "2a", 0, 0, 0], ["Ba", "4i", 0.3322, 0, 0.6627], ["Cu", "2c", 0, 0, 0.5], ["Ru", "4i", 0.3373, 0, 0.1684], ["O", "2b", 0, 0.5, 0], ["O", "4e", 0.25, 0.25, 0], ["O", "4i", 0.1873, 0, 0.3175], ["O", "8j", 0.079, 0.2535, 0.6738]], "relaxed_in": "r²SCAN+U (U = 3 eV on Cu)", "starting_structure": "a calculated one from the Alexandria database"}, "ground_state": {"method": "r²SCAN+U", "program": "our DFT code", "energy_above_hull_meV_per_atom": 14, "magnetic_order": "antiferromagnetic"}, "notes_on_the_results": {"notes": ["The highest energy at which Ba 5p holds most of the states is −10.47 eV, and the next band begins 3.15 eV above that.", "The remaining notes are on the crystal's structure and ground state.", "The crystal's relaxation began in space group P-3m1 with 15 atoms in the primitive cell, and didn't keep that symmetry.", "The crystal lies 14 meV per atom above another structure of this formula, one from the Materials Project in space group P2_1/m.", "The electrons with a U may settle in several states, and this is the lowest that a search found in this cell.", "The crystal has moments on Ru, which has no U, and in our tests on such compounds the gap in r²SCAN+U was typically a third of HSE06's.", "The ground state leaves out spin–orbit coupling, which is strong on Ru, and can change or remove the moments, and with them the order and any gap."]}, "run_times": {"this_property": ["Our DFT code, r²SCAN+U single point with density of states, 2 runs (30 atoms, 108 k-points, 576-point k-mesh for the density of states, spin-polarised): 2.2 to 4.8 min each on 16 vCPUs (AMD EPYC).", "Of these, the runs added for the analysis of the shells (methods run: r²SCAN+U) used 36 vCPU-minutes.", "Of these, the runs added for the analysis of the band edges (methods run: r²SCAN+U) used 77 vCPU-minutes.", "A calculation may also rest on runs that weren't added for it."]}}